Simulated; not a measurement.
{"formula": "InSb", "space_group": "F-43m", "property": "barrier to an atom's migration", "of": {"atom": "Sb", "mechanism": "interstitial", "path": "the easiest"}, "method": {"name": "r²SCAN+rVV10 in a supercell, on paths from nudged elastic bands in the learned potential PET-MAD", "program": "The DFT code, with UPET 0.3.1 and ASE 3.30 for the paths", "known_error": "For insulators' own interstitials we have compared only four barriers with measurements, and plain r²SCAN was 0.2 to 0.4 eV too low for F in three fluorites, and 0.06 for Ag in AgBr."}, "notes": ["The barrier is the least energy, above the lowest form of one isolated interstitial, at which the hops that were found join into an endless path. The energy to make the interstitial, its binding to other defects, and zero-point motion are left out.", "The supercell has 54 atoms and repeats every 13.8 Å, with the crystal's lattice held. The supercell is neutral, but its interstitial may pass charge to the crystal's bands, and a real one may be charged.", "The potential's own values and the hops' lengths come from structures that the learned potential PET-MAD relaxed and DFT didn't. The potential was trained on r²SCAN.", "The limiting hop is that of DFT's path, and needn't be the one that sets the potential's own barrier.", "For such a defect a potential can be much farther from DFT than for a simple ion in a salt.", "Fixed settings of the search for hops, unless a run says otherwise: BFGS relaxes the defect's forms to 0.015 eV/Å or for 150 steps, whichever comes first. A band starts with 5 to 9 images between its ends, and has springs of 1 eV/Å² and the improved tangent. FIRE moves it to 0.3 eV/Å or for 25 steps, and then, with its top image climbing and looser limits for the others, to 0.04 eV/Å or for 80 steps. A band that passes a resting place is split there. A top image that hasn't settled is then moved on its own, by BFGS. A hop is given up if its ends relax to other places, if over 0.12 eV/Å is left on its top image, or if an atom jumps over 2.2 Å between images. In a larger cell BFGS relaxes each form and saddle to 0.01 eV/Å or for 110 steps, with a saddle kept from moving along its band. Any band still running 120 minutes into the search is stopped, and so is any relaxation at 180 minutes.", "Fixed settings of DFT's correction of a hop: it takes up to 10 quasi-Newton steps, which start from the potential's force constants and move no atom over 0.2 Å. They end once the next is predicted to change the energy by under 0.02 eV, or 0.06 after the last that is allowed, and that change is added. A saddle whose first forces reach 0.15 eV/Å (rms) is also tested by a step off it.", "The values leave out spin–orbit coupling.", "The remaining notes are on the crystal's structure and ground state.", "With spin–orbit coupling a gap in r²SCAN+rVV10 is usually too narrow, so it needn't be nearer the real one than the gap without."], "caution": "Some of these results are doubtful; see the notes after them.", "structure": {"cell": {"a": 6.522}, "sites": [["In", "4a", 0, 0, 0], ["Sb", "4c", 0.25, 0.25, 0.25]], "relaxed_in": "r²SCAN+rVV10", "starting_structure": "a measured one from the Crystallography Open Database"}, "values": {"barrier_eV": 0.19, "path_crosses_the_crystal": "in all three directions", "hops_calculated_in_DFT": [{"between": "form B and form C", "atoms_move_by_Å": [2.03, 1.57], "saddle_above_the_lowest_form_eV": 0.19}, {"between": "form B and form A", "atoms_move_by_Å": [1.57, 1.22], "saddle_above_the_lowest_form_eV": 0.49}, {"between": "form C and form A", "length_Å": 2.17, "direction": "along ⟨111⟩", "saddle_above_the_lowest_form_eV": 0.49}, {"between": "form C and form C", "length_Å": 1.06, "direction": "along ⟨110⟩", "saddle_above_the_lowest_form_eV": 0.62}], "energy_above_the_lowest_form_eV": {"form B": 0.0, "form C": 0.19, "form A": 0.49}, "by_the_learned_potential_alone": {"barrier_without_size_correction_eV": 0.31, "energies_along_the_limiting_hop_without_size_correction_eV": [0.08, 0.2, 0.46, 0.35, 0.23, 0.21, 0.13], "limiting_hop_bows_by_Å": 0.6}}, "ground_state": {"method": "r²SCAN+rVV10", "program": "dft", "energy_above_hull_meV_per_atom": 0, "magnetic_order": "none"}, "notes_on_the_results": {"notes": ["As the potential relaxes it in this supercell, without DFT, the interstitial can rest in several forms. Form A is at (0.00, 0.00, 0.50), with 4 Sb at 2.95 Å and 6 In at 3.36 Å. Form B, which is 0.08 eV higher, is a pair of Sb atoms 2.78 Å apart, in place of one on a site of Sb. Form C, which is 0.13 eV higher, is at (0.19, 0.19, 0.69), with 3 Sb at 2.96 Å and 4 In at 3.03 to 3.30 Å.", "The limiting hop runs uphill nearly all the way, so the barrier is the interstitial's own energy at its upper end, from which it has next to no barrier against falling back. For the lowest interstitial and 1 of the other forms, DFT's energy is that of a structure which the potential relaxed and DFT didn't, since DFT's forces on it were already small.", "The barrier isn't corrected for the strain between the defect and its periodic copies, which is often worth 0.1 eV. The potential's correction, from a cell of 324 atoms (24.0 Å), wasn't applied, since the potential is too far from r²SCAN+rVV10 here.", "Where the potential has the limiting hop's saddle, the Sb that moves farthest has 2 In at 2.75 to 2.99 Å and 2 Sb at 2.77 to 3.07 Å (of the other atoms the nearest is Sb, at 3.39 Å). If its nearest In at the saddle had stayed where they are in the perfect crystal, they would be 2.28 to 2.62 Å away.", "The supercell's net moment is 1.0 μB with the interstitial at rest, and 0.0 at the saddle. Each was started from one pattern of spins, and other states of the spins or orbitals, which weren't searched, could shift the barrier.", "On the potential's interstitial and saddle, r²SCAN+rVV10 found forces of 0.07 eV/Å (rms). Relaxing the saddle in r²SCAN+rVV10 moved atoms by up to 0.20 Å. That took 1 step for the saddle.", "In the supercell the potential has 0.31 eV for the saddle that limits its own easiest path, and on the same structures, with no atom moved, a second potential, PET-OMat, has 0.08 eV.", "The search follows a limited number of forms and hops, and can miss a lower path. Of 6 candidate hops, 4 were followed to a saddle.", "The remaining notes are on the crystal's structure and ground state.", "In r²SCAN+rVV10, a gap as narrow as this crystal's is often half the real one, or less."]}, "run_times": {"this_property": ["The learned potential PET-MAD, relaxations and nudged elastic bands for an interstitial's hops (55 atoms, at least 4 paths, minima and saddles relaxed again with 325 atoms): 65 s on 16 vCPUs (Intel Xeon).", "The learned potential PET-MAD, finite-difference Hessian to precondition DFT's steps, 7 runs (55 atoms): 34 to 53 s each on 4 vCPUs (AMD EPYC), summing to 4.5 min.", "r²SCAN+rVV10 single point, 21 runs (55 atoms, 4 k-points, spin-polarised): 95 s to 5.2 min each on 16 vCPUs, summing to 70 min.", "Together these used 19 vCPU-hours."]}}